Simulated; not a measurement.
{"formula": "RbKAs3", "space_group": "Fmmm", "property": "spin–orbit splittings at the band edges", "method": {"name": "r²SCAN with spin–orbit coupling", "program": "dft", "known_error": "In our tests on 11 semiconductors with no atom heavier than tellurium, r²SCAN's split-off energies were typically 5% under the measured ones (in Carrier and Wei, arXiv:cond-mat/0403409), while its gaps are usually too narrow, and its spin splittings have had only one test against measurement (Sakano et al., arXiv:1205.3005)."}, "notes": ["The bands, and so the gap, were made self-consistent with spin–orbit coupling, with no atom moved.", "The crystal has an inversion, which with time reversal keeps every level twofold, so no band's spins are split.", "Coordinates of k are in the reciprocal axes of the conventional cell."], "caution": "The crystal's structure or ground state is in some doubt; see the notes after the results.", "values": {"r²SCAN_gap_without_the_coupling_eV": 0.59, "r²SCAN_gap_with_the_coupling_eV": 0.59, "valence_top_at": "zone-boundary point k = (0, 1, 0)", "conduction_bottom_at": "near k = (0, 0, 0.5)", "valence_spin_splitting_meV": 0, "valence_spin_splitting_coefficient_α_eV_Å": 0, "conduction_spin_splitting_meV": 0, "conduction_spin_splitting_coefficient_α_eV_Å": 0}, "structure": {"cell": {"a": 8.598, "b": 9.904, "c": 15.376}, "sites": [["Rb", "8f", 0.25, 0.25, 0.25], ["K", "8h", 0, 0.247, 0], ["As", "8i", 0, 0, 0.3457], ["As", "16n", 0.2421, 0, 0.4224]], "relaxed_in": "r²SCAN+rVV10", "starting_structure": "a calculated one, made by putting other elements into a structure from the Materials Project or the Crystallography Open Database and relaxing it with the learned potential PET-OMat"}, "ground_state": {"method": "r²SCAN+rVV10", "program": "dft", "energy_above_hull_meV_per_atom": 1, "magnetic_order": "none"}, "notes_on_the_results": {"notes": ["Without the coupling, neither edge is a threefold level that lies clear of the other bands, so no split-off energy is given.", "The remaining notes are on the crystal's structure and ground state.", "At its size, the gap in r²SCAN+rVV10 is typically 20 to 40% too narrow, by our tests, and can be under half the real one."]}, "run_times": {"this_property": ["r²SCAN single point, 2 runs (10 atoms): 7 s (32 k-points) and 11 s (128 k-points) on 4 vCPUs (AMD EPYC).", "r²SCAN single point with band energies (10 atoms, 75 k-points, bands at 72 k-points): 9 s on 16 vCPUs (AMD EPYC).", "r²SCAN single point with band energies (10 atoms, 75 k-points, bands at 27 k-points): 16 s on 4 vCPUs (AMD EPYC).", "r²SCAN+SOC single point with band energies (10 atoms, 45 k-points, with a search for the band edges over many further k-points): 16 s on 16 vCPUs (AMD EPYC).", "Together these used 8.9 vCPU-minutes."]}}